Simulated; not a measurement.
{"formula": "ReIr", "space_group": "P-6m2", "property": "Mössbauer parameters", "of": {"nucleus": "193Ir"}, "method": {"name": "r²SCAN", "program": "dft", "known_error": "These runs use's own PAW data, which differ from the ground state's."}, "notes": ["Spin–orbit coupling is left out, which can move the gradients at and beside Re and Ir. In our tests it moved some heavy elements' by next to nothing, and Bi's in Bi₂Se₃ by over half."], "structure": {"cell": {"a": 2.751, "c": 4.374}, "sites": [["Re", "1a", 0, 0, 0], ["Ir", "1d", "1/3", "2/3", 0.5]], "relaxed_in": "r²SCAN", "starting_structure": "a calculated one from the Materials Project"}, "values": {"sites": {"Ir": {"isomer_shift_mm_per_s": 0.39, "quadrupole_splitting_mm_per_s": -2.14, "Vzz_1e21_V_per_m2": -13.9, "asymmetry": 0, "Vzz_axis": "along c"}}}, "ground_state": {"method": "r²SCAN", "program": "dft", "energy_above_hull_meV_per_atom": 107, "magnetic_order": "none"}, "notes_on_the_results": {"notes": ["The parameters are for atoms at rest. Velocities are for the γ ray of 73 keV. The splitting has the sign of eQVzz, for the ground level's tabulated quadrupole moment Q of +751 mb (Stone, IAEA, INDC(NDS)-0833, 2021).", "By Löwdin's projections in the DFT code, Ir's d orbitals hold 7.83 electrons, and dxy + dx²−y² − (dxz + dyz)/2 − dz² is +0.07, with z along the axis of Vzz. These counts move charge from anions to cations, so they compare only between sites with like neighbours, and to about 0.03 electron. A positive imbalance makes Vzz more positive, but uneven p orbitals, which aren't counted, often outweigh it.", "The isomer shift is against Ir metal, from the density at the nucleus by a straight line that is fitted to the measured shifts of 7 sites. So few sites make the known error itself unsure, and five of them are complex ions, which we calculated in salts of our own choice.", "The remaining notes are on the crystal's structure and ground state.", "The crystal lies 107 meV per atom above another structure of this formula, one from OQMD in space group Pmma."]}, "run_times": {"this_property": ["r²SCAN single point with electric field gradients (2 atoms, 41,600 k-points): 83 s on 4 vCPUs (Intel Xeon).", "r²SCAN single point with electric field gradients on a coarser k-mesh as a check (2 atoms, 17,100 k-points): 13 s on 4 vCPUs (Intel Xeon).", "r²SCAN single point (2 atoms, 8,640 k-points): 11 s on 4 vCPUs (Intel Xeon).", "Together these used 7.1 vCPU-minutes."]}}